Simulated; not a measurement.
{"formula": "K2PtS15", "space_group": "Cc", "property": "refractive index and optical absorption", "method": {"name": "r²SCAN+rVV10 by independent particles, moved to HSE06's gap, without excitons, local fields, phonons or spin–orbit coupling", "program": "dft", "known_error": "In our tests on 54 crystals with direct gaps over 1.2 eV, it missed the refractive index measured below the gap by 3% on average, while Abbe numbers were about a quarter too high, and absorption near the edge was often only half the measured."}, "notes": ["If p, d or f levels of Pt form a band edge, spin–orbit coupling mixes them, which can brighten a weak or forbidden transition, though not one that parity forbids.", "The onsets share the error of HSE06's gap. In our tests on nine compounds of Pd, Pt or Ir without moments, none an oxide, fluoride or chloride, HSE06 missed the measured gap by 0.3 eV on average, either way.", "Coordinates of k are in the reciprocal axes of the conventional cell.", "The remaining notes are on the crystal's structure and ground state.", "The gap in r²SCAN+rVV10 is typically 20 to 30% too narrow, by our tests."], "structure": {"cell": {"a": 14.998, "b": 9.765, "c": 12.235, "beta": 92.16}, "sites": [["K", "4a", 0, 0.0643, 0], ["K", "4a", 0.0979, 0.3386, 0.2425], ["Pt", "4a", 0.2224, 0.2869, 0.6036], ["S", "4a", 0.0706, 0.2897, 0.8238], ["S", "4a", 0.0912, 0.3996, 0.526], ["S", "4a", 0.1493, 0.0782, 0.6535], ["S", "4a", 0.1877, 0.376, 0.7815], ["S", "4a", 0.232, 0.0851, 0.1388], ["S", "4a", 0.2387, 0.124, 0.9714], ["S", "4a", 0.2444, 0.2074, 0.4208], ["S", "4a", 0.292, 0.4983, 0.5507], ["S", "4a", 0.3198, 0.035, 0.425], ["S", "4a", 0.3283, 0.4057, 0.1921], ["S", "4a", 0.3658, 0.1993, 0.6648], ["S", "4a", 0.3998, 0.3042, 0.8035], ["S", "4a", 0.4445, 0.4953, 0.7505], ["S", "4a", 0.4674, 0.1136, 0.2365], ["S", "4a", 0.4796, 0.1928, 0.0798]], "relaxed_in": "r²SCAN+rVV10", "starting_structure": "a calculated one from the Materials Project"}, "values": {"refractive_index_at_long_wavelengths": 2.41, "electronic_permittivity": 5.8, "refractive_index_at_589_nm": 2.66, "refractive_index_at_589_nm_by_polarisation": {"nearly perpendicular to the ab plane": 2.57, "along b": 2.69, "at 9° from a": 2.7}, "birefringence_at_long_wavelengths": 0.078, "birefringence_at_589_nm": 0.131, "abbe_number": null, "onset_of_direct_absorption_at_1_per_μm_eV": 2.72, "onset_above_band_gap_eV": 0.06, "onset_of_direct_absorption_at_10_per_μm_eV": 2.8, "direct_absorption_at_589_nm_per_μm": 0, "efficiency_of_an_ideal_solar_cell_0.5_μm_thick_by_direct_absorption_percent": 8.2}, "ground_state": {"method": "r²SCAN+rVV10", "program": "dft", "energy_above_hull_meV_per_atom": 15, "magnetic_order": "none"}, "notes_on_the_results": {"notes": ["Every transition is moved up by 0.68 eV, which makes the least direct gap 2.72 eV, as in HSE06. The band gap in HSE06 is 2.66 eV, and without phonons nothing is absorbed between the two.", "The transition across r²SCAN+rVV10's least direct gap, at a point near k = (0.47, 0.43, 0.37), is weak: its Kane energy 2|p|²/m is 0.13 eV, as a mean over polarisations. The first transition at that point whose mean Kane energy is 1 eV or more lies 1.32 eV higher. But absorption is strong just above that gap, so the transition across the least direct gap doesn't describe the edge.", "The polarisations' onsets lie close together: their spread, from where one reaches 1 per μm to where all do, is 0.03 eV.", "Up to 10 eV, the mean ε₂, smoothed by 0.1 eV, has peaks of 5.6 at 3.7 eV, 5.0 at 6.0 eV, 4.0 at 6.7 eV and 5.5 at 9.7 eV.", "The mean index rises by 0.3247 from 656 to 486 nm, for an Abbe number of 5.1, which doesn't count, since the crystal absorbs at or near those wavelengths.", "Sunlight (AM1.5G) offers 4.4 mA/cm² above the band gap of 2.66 eV, of which a film 500 nm thick on a mirror, with no reflection at its front, absorbs 3.8 by direct transitions. With only the radiative loss of a perfect absorber with that gap, a film's efficiency would be 8.2%."]}, "run_times": {"this_property": ["HSE06 single point with band energies (36 atoms, 9 k-points, bands at 7 k-points): 63 s on 32 vCPUs (AMD EPYC).", "r²SCAN+rVV10 single point with independent-particle optics (36 atoms, 24 k-points, 12-point k-mesh for the optics, 299 bands, k·p interpolation between the k-points): 45 s on 16 vCPUs (AMD EPYC).", "r²SCAN+rVV10 single point with independent-particle optics (36 atoms, 24 k-points, 1 k-point for the optics, 72 empty bands): 55 s on 16 vCPUs (AMD EPYC).", "Together these used 60 vCPU-minutes."]}}